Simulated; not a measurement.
{"subject": "A step of wet etching: the Si–N bond of Si(NH₂)₂–NH in the ring Si(NH₂)₂NH(SiH₂NH)₂, attacked in water by HF with H₃O⁺, with 3 further water molecules", "context": "The cluster is a free molecule that stands for one site of silicon nitride, with no lattice to hold it. The etchant is met in acidified HF. Clusters and etchants are crossed systematically, so this needn't be a workable etch, and one step's rate isn't a film's etch rate.", "cluster_smiles": "N[Si:1]1(N)N[SiH2]N[SiH2][NH:2]1", "etchant_smiles": "[FH:3].[OH3+]", "numbered_atoms": "1 is the centre, 2 leaves it, and 3 or an atom like it attacks. Protons on N, O, S and halogens are free to move, so the names are of the starting forms.", "total_charge": 1, "method": {"search": "A learned potential (OrbMol-v2), with a correction for the solvent that we fitted to DFT, searched at random for the complexes, intermediates and saddles, with protons passing directly or by way of the other molecules. It kept only paths on which the named etchant breaks the named bond, though a water may bind the centre too, and which leave the cluster's other bonds whole. So an attack by another of the molecules, on another bond or on a capping group may be faster. Most of that search ran on a quicker network that we taught to copy the potential, which then refined the lowest. All structures are closed shells, so no path by way of radicals, or of the solid's own electrons and holes, was searched.", "structures_and_vibrations": "B3LYP-D4 in PySCF, in a C-PCM continuum of water with SMD's radii (but at least 2 Å for metals), then converged the lowest candidates, followed each saddle downhill to both its ends by relaxations in short steps, and gave the vibrations, by differences of its forces. Its basis is def2-SVP on H to F, and def2-TZVP on heavier atoms without the main groups' f functions, with diffuse functions on N, chalcogens and halogens. Every structure, vibration and energy here is from DFT or beyond. ", "energies": "Final energies are single points by PySCF, in the def2-TZVPD basis with density fitting, in SMD's continuum of water at 25 °C, with SMD18's radii for Br and I and at least 2 Å for each metal. Elements past Kr have def2's scalar-relativistic core potentials, and there is no other relativity, no spin–orbit coupling and no counterpoise correction. The second continuum is C-PCM, with 1.2 times the van der Waals radii (1.32 Å for H, and at least 2.4 Å for metals) and no surface tensions. The values in a vacuum are on the same structures. There most ions with two or more negative charges don't bind their last electrons, which only the basis holds in. CCSD(T) is a composite estimate of its basis limit in a vacuum, with ωB97M-V's solvation energy added: Hartree–Fock in quadruple zeta, MP2's correlation extrapolated from triple and quadruple zeta (both by PySCF), and Psi4's DLPNO-CCSD(T) less its local MP2 in triple zeta, with its normal cut-offs, but for a tight one on pairs and looser ones on triples. The bases are jun-cc-pV(n+d)Z for H, B to F and Al to Cl, cc-pwCVnZ for the d block, and aug-cc-pwCVnZ less its highest diffuse shell for the heavier p block, with core potentials from Cu on. The d block's outer cores and the heavier p block's d shells are correlated, and other cores are frozen. On 14 small reactions of ours, the local approximation was 0.014 eV (0.6% of their mean size) from canonical CCSD(T) on average, and at most 0.04 eV (3%), and bound every complex a little too weakly.", "charges_and_bond_orders": "Charges, Wiberg's bond orders (both in intrinsic atomic orbitals) and frontier levels are ωB97M-V's in SMD. Atoms are numbered by their lines in that point's own structure, and angles are in degrees.", "free_energies": "A free energy adds to each method's energy the zero-point and thermal terms of a rigid rotor and harmonic oscillator, with Grimme's free-rotor entropy for soft modes, at 1 mol/L. Each state is the lowest arrangement that was found for it, with no symmetry number or entropy of conformers, so values are for one bond. Changes of conformer and of hydrogen bonds, the moves of protons away from an intermediate's centre or within the reactants' and products' complexes, and a metal's uptake of water are all taken to be fast.", "barriers_and_rates": "The barrier is the largest rise in free energy along the path, from the separate reactants, their complex, or any intermediate that is reached before that rise's top. B3LYP-D4, with estimated thermal terms, judges which minima off the path are so reached. But where such a minimum seemed deep enough to raise the barrier, and its way in lay within about 30 kJ/mol of that top, ωB97M-V at 25 °C settles it for all methods. Every method's barrier is along the path that is lowest by ωB97M-V, which needn't be its own lowest. Rates are Eyring's, with no tunnelling or recrossing. The continuum is that of pure water at 25 °C at every temperature, which is a rough stand-in for a hot or concentrated bath, and its own entropy is counted in the energy. Bringing molecules together costs a gas's entropy here, so a barrier from the separate reactants probably grows too fast with temperature, by roughly 15 kJ/mol in 100 K, and these rates give no reliable activation energy."}, "known_errors": "These calculations missed their check against measurements, in every method. On 31 measured rates of molecules in water, ωB97M-V's barriers are 13 kJ/mol (17%) off on average, which is over a hundredfold in rate. It orders 49 of 53 clearly different pairs of molecules' rates rightly, but its differences are about as far off as the measured ones are large. Against 19 etch rates of Si, Ge and their compounds, each taken as one site's barrier, it's 27 kJ/mol (30%) off, and orders only 16 of 21 clear pairs rightly, so it doesn't predict selectivities. Its 22 activation energies are 30 kJ/mol (51%) too low on average. No molecule tested an oxidation, fluoride's attack on Si, or any bond of Si or Ge but Si–O, and nothing tested HfO₂, ZrO₂, a low-k film or any III–V compound but AlN. For Si–N bonds, ωB97M-V's barriers are 38 kJ/mol (40%) too low on average against six etch rates of silicon nitride, and they wrongly make it faster than silica in dilute HF. In our own tests, three new searches in place of the one, with an earlier and less thorough way of following them up, moved 102 barriers by 4 kJ/mol (6%) on average, 13 of them by over 10, and by at most 26. Converging and vibrating the structures again in a triple-zeta basis on every atom moved 21 smaller cases' barriers by 1.2 kJ/mol (1.4%) on average, and by at most 4. The forces leave out the grid's response. Adding it, on a finer grid, moved 34 structures' free energies by 0.3 kJ/mol on average (0.4% of a typical barrier), and by at most 3.", "separate_reactants": {"about": "The zero of every level is the cluster alone at 1 mol/L, and the etchant together with its waters at 1 mol/L, each in the continuum. That leaves out the coming together of HF and H₃O⁺ from a dilute bath, whose free energy is +21 kJ/mol by ωB97M-V at 1 mol/L, from three waters round each.", "cluster": {"centre": "Si2", "centre's_charge": 1.74, "centre's_neighbours": [{"atoms": "Si2–N8", "group": "NH(Si), which leaves", "length_ang": 1.729, "bond_order": 0.75, "charge": -1.21, "hydrogen_bonds_accepted": 0}, {"atoms": "Si2–N1", "group": "NH₂", "length_ang": 1.717, "bond_order": 0.82, "charge": -1.05, "hydrogen_bonds_accepted": 0, "angle_from_the_leaving_atom": 105}, {"atoms": "Si2–N3", "group": "NH₂", "length_ang": 1.718, "bond_order": 0.82, "charge": -1.05, "hydrogen_bonds_accepted": 0, "angle_from_the_leaving_atom": 121}, {"atoms": "Si2–N4", "group": "NH(Si)", "length_ang": 1.736, "bond_order": 0.74, "charge": -1.2, "hydrogen_bonds_accepted": 0, "angle_from_the_leaving_atom": 103}], "highest_filled_eV": -9.247, "lowest_empty_eV": 0.803}, "etchant_with_its_waters": {"molecules": "HF + H₃O⁺ + 3 H₂O", "highest_filled_eV": -12.274, "imaginary_modes_counted_as_real_per_cm": ["30i"]}}, "mechanism": "associative: the centre takes a new group, and the bond breaks afterwards", "lowest_path_found": [{"point": "the reactants' complex", "molecules": "Si₃H₁₃N₅²⁺ + F⁻ + 4 H₂O", "free_energy_at_25_C_kJ_per_mol": {"ωB97M-V": -28.0, "PBE0-D3(BJ)": -36.5, "r²SCAN-D4": -31.3, "LC-ωPBE-D3(BJ)": -34.7, "ωB97M-V in C-PCM": -32.5}, "energy_without_thermal_terms_by_ωB97M-V_kJ_per_mol": -103.0, "centre": "Si2", "centre's_charge": 1.81, "centre's_neighbours": [{"atoms": "Si2–N8", "group": "NH(Si), which leaves", "length_ang": 1.679, "bond_order": 0.89, "charge": -1.19, "hydrogen_bonds_accepted": 0}, {"atoms": "Si2–N1", "group": "NH₃", "length_ang": 1.813, "bond_order": 0.59, "charge": -0.81, "hydrogen_bonds_accepted": 0, "angle_from_the_leaving_atom": 109}, {"atoms": "Si2–N3", "group": "NH₃", "length_ang": 1.798, "bond_order": 0.63, "charge": -0.83, "hydrogen_bonds_accepted": 0, "angle_from_the_leaving_atom": 112}, {"atoms": "Si2–N4", "group": "NH(Si)", "length_ang": 1.681, "bond_order": 0.89, "charge": -1.19, "hydrogen_bonds_accepted": 0, "angle_from_the_leaving_atom": 112}]}, {"point": "saddle 1", "what": "Between the two ends of its descents, Si2–F9 forms.", "unstable_mode_per_cm": "111i", "that_mode_mostly_changes": ["Si2–F9"], "free_energy_at_25_C_kJ_per_mol": {"ωB97M-V": -18.2, "PBE0-D3(BJ)": -15.7, "r²SCAN-D4": -17.5, "LC-ωPBE-D3(BJ)": -19.8, "ωB97M-V in C-PCM": -17.3}, "energy_without_thermal_terms_by_ωB97M-V_kJ_per_mol": -98.4, "centre": "Si2", "centre's_charge": 1.78, "centre's_neighbours": [{"atoms": "Si2–N8", "group": "NH(Si), which leaves", "length_ang": 1.678, "bond_order": 0.91, "charge": -1.17, "hydrogen_bonds_accepted": 0}, {"atoms": "Si2–N1", "group": "NH₃", "length_ang": 1.821, "bond_order": 0.6, "charge": -0.78, "hydrogen_bonds_accepted": 0, "angle_from_the_leaving_atom": 119}, {"atoms": "Si2–N3", "group": "NH₃", "length_ang": 1.822, "bond_order": 0.59, "charge": -0.79, "hydrogen_bonds_accepted": 0, "angle_from_the_leaving_atom": 115}, {"atoms": "Si2–N4", "group": "NH(Si)", "length_ang": 1.706, "bond_order": 0.82, "charge": -1.19, "hydrogen_bonds_accepted": 0, "angle_from_the_leaving_atom": 107}, {"atoms": "Si2–F9", "group": "F", "length_ang": 2.47, "bond_order": 0.12, "charge": -0.7, "hydrogen_bonds_accepted": 2, "angle_from_the_leaving_atom": 78}]}, {"point": "intermediate 1", "what": "an adduct", "molecules": "Si₃H₁₃N₅F⁺ + 4 H₂O", "free_energy_at_25_C_kJ_per_mol": {"ωB97M-V": -86.4, "PBE0-D3(BJ)": -83.0, "r²SCAN-D4": -82.0, "LC-ωPBE-D3(BJ)": -88.0, "ωB97M-V in C-PCM": -92.1}, "energy_without_thermal_terms_by_ωB97M-V_kJ_per_mol": -173.4, "centre": "Si2", "centre's_charge": 1.8, "centre's_neighbours": [{"atoms": "Si2–N8", "group": "NH(Si), which leaves", "length_ang": 1.738, "bond_order": 0.74, "charge": -1.19, "hydrogen_bonds_accepted": 1}, {"atoms": "Si2–N1", "group": "NH₃", "length_ang": 1.978, "bond_order": 0.44, "charge": -0.75, "hydrogen_bonds_accepted": 0, "angle_from_the_leaving_atom": 92}, {"atoms": "Si2–N3", "group": "NH₃", "length_ang": 1.939, "bond_order": 0.48, "charge": -0.77, "hydrogen_bonds_accepted": 0, "angle_from_the_leaving_atom": 94}, {"atoms": "Si2–N4", "group": "NH(Si)", "length_ang": 1.726, "bond_order": 0.77, "charge": -1.2, "hydrogen_bonds_accepted": 0, "angle_from_the_leaving_atom": 116}, {"atoms": "Si2–F9", "group": "F", "length_ang": 1.644, "bond_order": 0.6, "charge": -0.59, "hydrogen_bonds_accepted": 0, "angle_from_the_leaving_atom": 122}]}, {"point": "saddle 2", "what": "Between the two ends of its descents, Si2–O11 forms.", "unstable_mode_per_cm": "52i", "that_mode_mostly_changes": ["Si2–O11"], "free_energy_at_25_C_kJ_per_mol": {"ωB97M-V": -71.2, "PBE0-D3(BJ)": -59.3, "r²SCAN-D4": -62.7, "LC-ωPBE-D3(BJ)": -67.2, "ωB97M-V in C-PCM": -77.7}, "energy_without_thermal_terms_by_ωB97M-V_kJ_per_mol": -149.5, "centre": "Si2", "centre's_charge": 1.79, "centre's_neighbours": [{"atoms": "Si2–N8", "group": "NH(Si), which leaves", "length_ang": 1.723, "bond_order": 0.75, "charge": -1.21, "hydrogen_bonds_accepted": 0}, {"atoms": "Si2–N1", "group": "NH₃", "length_ang": 1.931, "bond_order": 0.49, "charge": -0.75, "hydrogen_bonds_accepted": 0, "angle_from_the_leaving_atom": 101}, {"atoms": "Si2–N3", "group": "NH₃", "length_ang": 1.957, "bond_order": 0.45, "charge": -0.75, "hydrogen_bonds_accepted": 0, "angle_from_the_leaving_atom": 99}, {"atoms": "Si2–N4", "group": "NH(Si)", "length_ang": 1.749, "bond_order": 0.74, "charge": -1.19, "hydrogen_bonds_accepted": 0, "angle_from_the_leaving_atom": 107}, {"atoms": "Si2–F9", "group": "F", "length_ang": 1.674, "bond_order": 0.55, "charge": -0.59, "hydrogen_bonds_accepted": 1, "angle_from_the_leaving_atom": 104}, {"atoms": "Si2–O11", "group": "OH₂", "length_ang": 2.867, "bond_order": 0.07, "charge": -0.8, "hydrogen_bonds_accepted": 0, "angle_from_the_leaving_atom": 174}]}, {"point": "intermediate 2", "what": "an adduct", "molecules": "Si₃H₁₅N₅OF⁺ + 3 H₂O", "free_energy_at_25_C_kJ_per_mol": {"ωB97M-V": -86.8, "PBE0-D3(BJ)": -78.7, "r²SCAN-D4": -82.9, "LC-ωPBE-D3(BJ)": -89.5, "ωB97M-V in C-PCM": -94.7}, "energy_without_thermal_terms_by_ωB97M-V_kJ_per_mol": -171.7, "centre": "Si2", "centre's_charge": 1.76, "centre's_neighbours": [{"atoms": "Si2–N8", "group": "NH(Si), which leaves", "length_ang": 1.783, "bond_order": 0.66, "charge": -1.2, "hydrogen_bonds_accepted": 0}, {"atoms": "Si2–N1", "group": "NH₃", "length_ang": 1.978, "bond_order": 0.44, "charge": -0.75, "hydrogen_bonds_accepted": 0, "angle_from_the_leaving_atom": 94}, {"atoms": "Si2–N3", "group": "NH₃", "length_ang": 2.0, "bond_order": 0.43, "charge": -0.75, "hydrogen_bonds_accepted": 0, "angle_from_the_leaving_atom": 88}, {"atoms": "Si2–N4", "group": "NH(Si)", "length_ang": 1.787, "bond_order": 0.67, "charge": -1.19, "hydrogen_bonds_accepted": 0, "angle_from_the_leaving_atom": 95}, {"atoms": "Si2–F9", "group": "F", "length_ang": 1.713, "bond_order": 0.49, "charge": -0.65, "hydrogen_bonds_accepted": 0, "angle_from_the_leaving_atom": 173}, {"atoms": "Si2–O11", "group": "OH₂", "length_ang": 1.885, "bond_order": 0.42, "charge": -0.71, "hydrogen_bonds_accepted": 0, "angle_from_the_leaving_atom": 93}], "imaginary_modes_counted_as_real_per_cm": ["13i"]}, {"point": "saddle 3", "what": "Between the two ends of its descents, H27 moves from O10 to O12 and H30 moves from O11 to O10.", "unstable_mode_per_cm": "607i", "that_mode_mostly_changes": ["O12–H27", "O10–H27"], "free_energy_at_25_C_kJ_per_mol": {"ωB97M-V": -62.4, "PBE0-D3(BJ)": -62.2, "r²SCAN-D4": -69.2, "LC-ωPBE-D3(BJ)": -68.3, "ωB97M-V in C-PCM": -69.0}, "energy_without_thermal_terms_by_ωB97M-V_kJ_per_mol": -139.4, "centre": "Si2", "centre's_charge": 1.76, "centre's_neighbours": [{"atoms": "Si2–N8", "group": "NH(Si), which leaves", "length_ang": 1.797, "bond_order": 0.64, "charge": -1.19, "hydrogen_bonds_accepted": 0}, {"atoms": "Si2–N1", "group": "NH₃", "length_ang": 2.017, "bond_order": 0.41, "charge": -0.75, "hydrogen_bonds_accepted": 0, "angle_from_the_leaving_atom": 91}, {"atoms": "Si2–N3", "group": "NH₃", "length_ang": 2.028, "bond_order": 0.41, "charge": -0.75, "hydrogen_bonds_accepted": 0, "angle_from_the_leaving_atom": 88}, {"atoms": "Si2–N4", "group": "NH(Si)", "length_ang": 1.805, "bond_order": 0.64, "charge": -1.19, "hydrogen_bonds_accepted": 0, "angle_from_the_leaving_atom": 95}, {"atoms": "Si2–F9", "group": "F", "length_ang": 1.731, "bond_order": 0.48, "charge": -0.66, "hydrogen_bonds_accepted": 0, "angle_from_the_leaving_atom": 172}, {"atoms": "Si2–O11", "group": "OH", "length_ang": 1.775, "bond_order": 0.54, "charge": -0.85, "hydrogen_bonds_accepted": 1, "angle_from_the_leaving_atom": 93}], "other_changing_bonds": [{"atoms": "O10–H27", "length_ang": 1.186, "bond_order": 0.44}, {"atoms": "O10–H30", "length_ang": 1.052, "bond_order": 0.61}, {"atoms": "O11–H30", "length_ang": 1.445, "bond_order": 0.23}, {"atoms": "O12–H27", "length_ang": 1.233, "bond_order": 0.4}]}, {"point": "intermediate 3", "what": "an adduct", "molecules": "Si₃H₁₅N₅OF⁺ + 3 H₂O", "free_energy_at_25_C_kJ_per_mol": {"ωB97M-V": -86.6, "PBE0-D3(BJ)": -77.1, "r²SCAN-D4": -81.9, "LC-ωPBE-D3(BJ)": -88.3, "ωB97M-V in C-PCM": -91.4}, "energy_without_thermal_terms_by_ωB97M-V_kJ_per_mol": -178.9, "centre": "Si2", "centre's_charge": 1.76, "centre's_neighbours": [{"atoms": "Si2–N8", "group": "NH(Si), which leaves", "length_ang": 1.812, "bond_order": 0.61, "charge": -1.18, "hydrogen_bonds_accepted": 0}, {"atoms": "Si2–N1", "group": "NH₃", "length_ang": 2.019, "bond_order": 0.42, "charge": -0.75, "hydrogen_bonds_accepted": 0, "angle_from_the_leaving_atom": 91}, {"atoms": "Si2–N3", "group": "NH₃", "length_ang": 2.004, "bond_order": 0.43, "charge": -0.75, "hydrogen_bonds_accepted": 0, "angle_from_the_leaving_atom": 89}, {"atoms": "Si2–N4", "group": "NH(Si)", "length_ang": 1.819, "bond_order": 0.61, "charge": -1.18, "hydrogen_bonds_accepted": 0, "angle_from_the_leaving_atom": 94}, {"atoms": "Si2–F9", "group": "F", "length_ang": 1.722, "bond_order": 0.49, "charge": -0.65, "hydrogen_bonds_accepted": 0, "angle_from_the_leaving_atom": 173}, {"atoms": "Si2–O11", "group": "OH", "length_ang": 1.766, "bond_order": 0.56, "charge": -0.85, "hydrogen_bonds_accepted": 2, "angle_from_the_leaving_atom": 92}], "imaginary_modes_counted_as_real_per_cm": ["56i"]}, {"point": "saddle 4", "what": "Between the two ends of its descents, H28 moves from O10 to N8 and H29 moves from O11 to O10.", "unstable_mode_per_cm": "775i", "that_mode_mostly_changes": ["O10–H29", "O11–H29"], "free_energy_at_25_C_kJ_per_mol": {"ωB97M-V": -61.3, "PBE0-D3(BJ)": -62.0, "r²SCAN-D4": -73.1, "LC-ωPBE-D3(BJ)": -67.2, "ωB97M-V in C-PCM": -62.5}, "energy_without_thermal_terms_by_ωB97M-V_kJ_per_mol": -138.3, "centre": "Si2", "centre's_charge": 1.75, "centre's_neighbours": [{"atoms": "Si2–N8", "group": "NH(Si), which leaves", "length_ang": 1.863, "bond_order": 0.58, "charge": -1.11, "hydrogen_bonds_accepted": 1}, {"atoms": "Si2–N1", "group": "NH₃", "length_ang": 2.017, "bond_order": 0.42, "charge": -0.74, "hydrogen_bonds_accepted": 0, "angle_from_the_leaving_atom": 88}, {"atoms": "Si2–N3", "group": "NH₃", "length_ang": 2.027, "bond_order": 0.41, "charge": -0.75, "hydrogen_bonds_accepted": 0, "angle_from_the_leaving_atom": 170}, {"atoms": "Si2–N4", "group": "NH(Si)", "length_ang": 1.798, "bond_order": 0.65, "charge": -1.19, "hydrogen_bonds_accepted": 0, "angle_from_the_leaving_atom": 100}, {"atoms": "Si2–F9", "group": "F", "length_ang": 1.717, "bond_order": 0.49, "charge": -0.65, "hydrogen_bonds_accepted": 0, "angle_from_the_leaving_atom": 93}, {"atoms": "Si2–O12", "group": "OH", "length_ang": 1.762, "bond_order": 0.55, "charge": -0.86, "hydrogen_bonds_accepted": 1, "angle_from_the_leaving_atom": 93}], "other_changing_bonds": [{"atoms": "N8–H28", "length_ang": 1.504, "bond_order": 0.27}, {"atoms": "O10–H28", "length_ang": 1.088, "bond_order": 0.57}, {"atoms": "O10–H29", "length_ang": 1.24, "bond_order": 0.39}, {"atoms": "O11–H29", "length_ang": 1.18, "bond_order": 0.45}], "other_imaginary_modes_counted_as_real_per_cm": ["51i"]}, {"point": "intermediate 4", "what": "an adduct", "molecules": "Si₃H₁₅N₅OF⁺ + 3 H₂O", "free_energy_at_25_C_kJ_per_mol": {"ωB97M-V": -131.8, "PBE0-D3(BJ)": -121.0, "r²SCAN-D4": -126.9, "LC-ωPBE-D3(BJ)": -132.7, "ωB97M-V in C-PCM": -136.2}, "energy_without_thermal_terms_by_ωB97M-V_kJ_per_mol": -225.0, "centre": "Si2", "centre's_charge": 1.77, "centre's_neighbours": [{"atoms": "Si2–N8", "group": "NH₂(Si), which leaves", "length_ang": 1.966, "bond_order": 0.46, "charge": -0.94, "hydrogen_bonds_accepted": 0}, {"atoms": "Si2–N1", "group": "NH₃", "length_ang": 1.983, "bond_order": 0.46, "charge": -0.75, "hydrogen_bonds_accepted": 0, "angle_from_the_leaving_atom": 86}, {"atoms": "Si2–N3", "group": "NH₃", "length_ang": 1.973, "bond_order": 0.45, "charge": -0.75, "hydrogen_bonds_accepted": 0, "angle_from_the_leaving_atom": 170}, {"atoms": "Si2–N4", "group": "NH(Si)", "length_ang": 1.789, "bond_order": 0.66, "charge": -1.19, "hydrogen_bonds_accepted": 0, "angle_from_the_leaving_atom": 96}, {"atoms": "Si2–F9", "group": "F", "length_ang": 1.706, "bond_order": 0.5, "charge": -0.65, "hydrogen_bonds_accepted": 0, "angle_from_the_leaving_atom": 89}, {"atoms": "Si2–O11", "group": "OH", "length_ang": 1.737, "bond_order": 0.58, "charge": -0.89, "hydrogen_bonds_accepted": 1, "angle_from_the_leaving_atom": 90}]}, {"point": "saddle 5", "what": "Between the two ends of its descents, Si2–N8 breaks.", "unstable_mode_per_cm": "104i", "that_mode_mostly_changes": ["Si2–N8"], "free_energy_at_25_C_kJ_per_mol": {"ωB97M-V": -107.3, "PBE0-D3(BJ)": -95.6, "r²SCAN-D4": -103.9, "LC-ωPBE-D3(BJ)": -105.0, "ωB97M-V in C-PCM": -109.5}, "energy_without_thermal_terms_by_ωB97M-V_kJ_per_mol": -199.9, "centre": "Si2", "centre's_charge": 1.82, "centre's_neighbours": [{"atoms": "Si2–N8", "group": "NH₂(Si), which leaves", "length_ang": 2.673, "bond_order": 0.14, "charge": -1.0, "hydrogen_bonds_accepted": 0}, {"atoms": "Si2–N1", "group": "NH₃", "length_ang": 1.939, "bond_order": 0.47, "charge": -0.75, "hydrogen_bonds_accepted": 0, "angle_from_the_leaving_atom": 82}, {"atoms": "Si2–N3", "group": "NH₃", "length_ang": 1.938, "bond_order": 0.47, "charge": -0.75, "hydrogen_bonds_accepted": 0, "angle_from_the_leaving_atom": 85}, {"atoms": "Si2–N4", "group": "NH(Si)", "length_ang": 1.751, "bond_order": 0.73, "charge": -1.18, "hydrogen_bonds_accepted": 0, "angle_from_the_leaving_atom": 85}, {"atoms": "Si2–F9", "group": "F", "length_ang": 1.667, "bond_order": 0.55, "charge": -0.61, "hydrogen_bonds_accepted": 0, "angle_from_the_leaving_atom": 72}, {"atoms": "Si2–O12", "group": "OH", "length_ang": 1.672, "bond_order": 0.68, "charge": -0.91, "hydrogen_bonds_accepted": 1, "angle_from_the_leaving_atom": 169}]}, {"point": "the products' complex", "molecules": "Si₃H₁₇N₅O₂F⁺ + 2 H₂O", "free_energy_at_25_C_kJ_per_mol": {"ωB97M-V": -178.7, "PBE0-D3(BJ)": -162.3, "r²SCAN-D4": -174.2, "LC-ωPBE-D3(BJ)": -176.6, "ωB97M-V in C-PCM": -187.7}, "energy_without_thermal_terms_by_ωB97M-V_kJ_per_mol": -272.4, "centre": "Si2", "centre's_charge": 1.81, "centre's_neighbours": [{"atoms": "Si2–N8", "group": "NH₂(Si), which leaves", "length_ang": 3.99, "bond_order": 0, "charge": -1.03, "hydrogen_bonds_accepted": 1}, {"atoms": "Si2–N1", "group": "NH₃", "length_ang": 1.963, "bond_order": 0.45, "charge": -0.76, "hydrogen_bonds_accepted": 0}, {"atoms": "Si2–N3", "group": "NH₃", "length_ang": 1.937, "bond_order": 0.48, "charge": -0.76, "hydrogen_bonds_accepted": 0}, {"atoms": "Si2–N4", "group": "NH₂(Si)", "length_ang": 1.962, "bond_order": 0.45, "charge": -0.94, "hydrogen_bonds_accepted": 0}, {"atoms": "Si2–F9", "group": "F", "length_ang": 1.716, "bond_order": 0.48, "charge": -0.62, "hydrogen_bonds_accepted": 0}, {"atoms": "Si2–O11", "group": "OH", "length_ang": 1.726, "bond_order": 0.6, "charge": -0.9, "hydrogen_bonds_accepted": 1}, {"atoms": "Si2–O13", "group": "OH", "length_ang": 1.718, "bond_order": 0.63, "charge": -0.95, "hydrogen_bonds_accepted": 0}], "imaginary_modes_counted_as_real_per_cm": ["53i", "44i"]}], "another_path": {"mechanism": "associative: the centre takes a new group, and the bond breaks afterwards", "points": ["the reactants' complex", "saddle 1", "intermediate 1", {"point": "saddle 6", "what": "Between the two ends of its descents, H25 moves from N3 to O10.", "unstable_mode_per_cm": "582i", "that_mode_mostly_changes": ["N3–H25", "O10–H25"], "free_energy_at_25_C_kJ_per_mol": {"ωB97M-V": -47.7, "PBE0-D3(BJ)": -52.0, "r²SCAN-D4": -54.0, "LC-ωPBE-D3(BJ)": -51.7, "ωB97M-V in C-PCM": -48.3}, "energy_without_thermal_terms_by_ωB97M-V_kJ_per_mol": -129.5, "centre": "Si2", "centre's_charge": 1.76, "centre's_neighbours": [{"atoms": "Si2–N8", "group": "NH(Si), which leaves", "length_ang": 1.766, "bond_order": 0.71, "charge": -1.16, "hydrogen_bonds_accepted": 1}, {"atoms": "Si2–N1", "group": "NH₃", "length_ang": 2.016, "bond_order": 0.41, "charge": -0.76, "hydrogen_bonds_accepted": 0, "angle_from_the_leaving_atom": 90}, {"atoms": "Si2–N3", "group": "NH₂", "length_ang": 1.782, "bond_order": 0.7, "charge": -0.91, "hydrogen_bonds_accepted": 1, "angle_from_the_leaving_atom": 119}, {"atoms": "Si2–N4", "group": "NH(Si)", "length_ang": 1.733, "bond_order": 0.78, "charge": -1.18, "hydrogen_bonds_accepted": 0, "angle_from_the_leaving_atom": 113}, {"atoms": "Si2–F9", "group": "F", "length_ang": 1.735, "bond_order": 0.46, "charge": -0.61, "hydrogen_bonds_accepted": 1, "angle_from_the_leaving_atom": 93}], "other_changing_bonds": [{"atoms": "N3–H25", "length_ang": 1.391, "bond_order": 0.35}, {"atoms": "O10–H25", "length_ang": 1.148, "bond_order": 0.49}]}, {"point": "intermediate 5", "what": "an adduct", "molecules": "Si₃H₁₃N₅F⁺ + 4 H₂O", "free_energy_at_25_C_kJ_per_mol": {"ωB97M-V": -60.1, "PBE0-D3(BJ)": -49.2, "r²SCAN-D4": -51.7, "LC-ωPBE-D3(BJ)": -58.9, "ωB97M-V in C-PCM": -61.7}, "energy_without_thermal_terms_by_ωB97M-V_kJ_per_mol": -142.0, "centre": "Si2", "centre's_charge": 1.75, "centre's_neighbours": [{"atoms": "Si2–N8", "group": "NH(Si), which leaves", "length_ang": 1.757, "bond_order": 0.71, "charge": -1.17, "hydrogen_bonds_accepted": 0}, {"atoms": "Si2–N1", "group": "NH₃", "length_ang": 1.953, "bond_order": 0.46, "charge": -0.77, "hydrogen_bonds_accepted": 0, "angle_from_the_leaving_atom": 91}, {"atoms": "Si2–N3", "group": "NH₂", "length_ang": 1.736, "bond_order": 0.78, "charge": -0.99, "hydrogen_bonds_accepted": 1, "angle_from_the_leaving_atom": 123}, {"atoms": "Si2–N4", "group": "NH(Si)", "length_ang": 1.753, "bond_order": 0.72, "charge": -1.17, "hydrogen_bonds_accepted": 0, "angle_from_the_leaving_atom": 112}, {"atoms": "Si2–F9", "group": "F", "length_ang": 1.769, "bond_order": 0.41, "charge": -0.61, "hydrogen_bonds_accepted": 1, "angle_from_the_leaving_atom": 87}]}, {"point": "saddle 7", "what": "Between the two ends of its descents, H30 moves from O11 to N8.", "unstable_mode_per_cm": "648i", "that_mode_mostly_changes": ["N8–H30", "O11–H30"], "free_energy_at_25_C_kJ_per_mol": {"ωB97M-V": -49.8, "PBE0-D3(BJ)": -50.9, "r²SCAN-D4": -55.8, "LC-ωPBE-D3(BJ)": -51.6, "ωB97M-V in C-PCM": -51.6}, "energy_without_thermal_terms_by_ωB97M-V_kJ_per_mol": -130.4, "centre": "Si2", "centre's_charge": 1.75, "centre's_neighbours": [{"atoms": "Si2–N8", "group": "NH(Si), which leaves", "length_ang": 1.811, "bond_order": 0.63, "charge": -1.08, "hydrogen_bonds_accepted": 1}, {"atoms": "Si2–N1", "group": "NH₃", "length_ang": 1.972, "bond_order": 0.45, "charge": -0.77, "hydrogen_bonds_accepted": 0, "angle_from_the_leaving_atom": 90}, {"atoms": "Si2–N3", "group": "NH₂", "length_ang": 1.735, "bond_order": 0.8, "charge": -0.99, "hydrogen_bonds_accepted": 1, "angle_from_the_leaving_atom": 120}, {"atoms": "Si2–N4", "group": "NH(Si)", "length_ang": 1.732, "bond_order": 0.77, "charge": -1.18, "hydrogen_bonds_accepted": 0, "angle_from_the_leaving_atom": 113}, {"atoms": "Si2–F9", "group": "F", "length_ang": 1.751, "bond_order": 0.44, "charge": -0.61, "hydrogen_bonds_accepted": 1, "angle_from_the_leaving_atom": 87}], "other_changing_bonds": [{"atoms": "N8–H30", "length_ang": 1.39, "bond_order": 0.34}, {"atoms": "O11–H30", "length_ang": 1.152, "bond_order": 0.49}]}, {"point": "intermediate 6", "what": "an adduct", "molecules": "Si₃H₁₃N₅F⁺ + 4 H₂O", "free_energy_at_25_C_kJ_per_mol": {"ωB97M-V": -88.1, "PBE0-D3(BJ)": -83.5, "r²SCAN-D4": -83.9, "LC-ωPBE-D3(BJ)": -88.9, "ωB97M-V in C-PCM": -91.2}, "energy_without_thermal_terms_by_ωB97M-V_kJ_per_mol": -173.4, "centre": "Si2", "centre's_charge": 1.78, "centre's_neighbours": [{"atoms": "Si2–N8", "group": "NH₂(Si), which leaves", "length_ang": 1.963, "bond_order": 0.46, "charge": -0.95, "hydrogen_bonds_accepted": 0}, {"atoms": "Si2–N1", "group": "NH₃", "length_ang": 1.95, "bond_order": 0.47, "charge": -0.77, "hydrogen_bonds_accepted": 0, "angle_from_the_leaving_atom": 174}, {"atoms": "Si2–N3", "group": "NH₂", "length_ang": 1.729, "bond_order": 0.79, "charge": -1.01, "hydrogen_bonds_accepted": 1, "angle_from_the_leaving_atom": 91}, {"atoms": "Si2–N4", "group": "NH(Si)", "length_ang": 1.729, "bond_order": 0.78, "charge": -1.19, "hydrogen_bonds_accepted": 0, "angle_from_the_leaving_atom": 94}, {"atoms": "Si2–F9", "group": "F", "length_ang": 1.647, "bond_order": 0.58, "charge": -0.6, "hydrogen_bonds_accepted": 0, "angle_from_the_leaving_atom": 87}]}, {"point": "saddle 8", "what": "Between the two ends of its descents, Si2–N8 breaks.", "unstable_mode_per_cm": "62i", "that_mode_mostly_changes": ["Si2–N8"], "free_energy_at_25_C_kJ_per_mol": {"ωB97M-V": -62.8, "PBE0-D3(BJ)": -55.4, "r²SCAN-D4": -58.3, "LC-ωPBE-D3(BJ)": -57.0, "ωB97M-V in C-PCM": -64.6}, "energy_without_thermal_terms_by_ωB97M-V_kJ_per_mol": -152.1, "centre": "Si2", "centre's_charge": 1.85, "centre's_neighbours": [{"atoms": "Si2–N8", "group": "NH₂(Si), which leaves", "length_ang": 2.735, "bond_order": 0.13, "charge": -1.0, "hydrogen_bonds_accepted": 0}, {"atoms": "Si2–N1", "group": "NH₂", "length_ang": 1.703, "bond_order": 0.84, "charge": -1.01, "hydrogen_bonds_accepted": 1, "angle_from_the_leaving_atom": 80}, {"atoms": "Si2–N3", "group": "NH₃", "length_ang": 1.846, "bond_order": 0.56, "charge": -0.79, "hydrogen_bonds_accepted": 0, "angle_from_the_leaving_atom": 176}, {"atoms": "Si2–N4", "group": "NH(Si)", "length_ang": 1.69, "bond_order": 0.83, "charge": -1.19, "hydrogen_bonds_accepted": 0, "angle_from_the_leaving_atom": 84}, {"atoms": "Si2–F9", "group": "F", "length_ang": 1.609, "bond_order": 0.64, "charge": -0.57, "hydrogen_bonds_accepted": 0, "angle_from_the_leaving_atom": 77}]}, "the products' complex"]}, "other_minima": [{"point": "intermediate 7", "what": "an adduct", "molecules": "Si₃H₁₅N₅O²⁺ + F⁻ + 3 H₂O", "free_energy_at_25_C_kJ_per_mol": {"ωB97M-V": -67.5, "PBE0-D3(BJ)": -67.6, "r²SCAN-D4": -69.4, "LC-ωPBE-D3(BJ)": -76.9, "ωB97M-V in C-PCM": -64.4}, "energy_without_thermal_terms_by_ωB97M-V_kJ_per_mol": -162.5, "centre": "Si2", "centre's_charge": 1.76, "centre's_neighbours": [{"atoms": "Si2–N8", "group": "NH₂(Si), which leaves", "length_ang": 1.847, "bond_order": 0.57, "charge": -0.99, "hydrogen_bonds_accepted": 0}, {"atoms": "Si2–N1", "group": "NH₃", "length_ang": 1.967, "bond_order": 0.46, "charge": -0.76, "hydrogen_bonds_accepted": 0, "angle_from_the_leaving_atom": 90}, {"atoms": "Si2–N3", "group": "NH₃", "length_ang": 1.965, "bond_order": 0.46, "charge": -0.76, "hydrogen_bonds_accepted": 0, "angle_from_the_leaving_atom": 89}, {"atoms": "Si2–N4", "group": "NH(Si)", "length_ang": 1.725, "bond_order": 0.78, "charge": -1.19, "hydrogen_bonds_accepted": 0, "angle_from_the_leaving_atom": 111}, {"atoms": "Si2–O10", "group": "OH", "length_ang": 1.632, "bond_order": 0.82, "charge": -0.91, "hydrogen_bonds_accepted": 0, "angle_from_the_leaving_atom": 120}]}], "ways_into_side_wells": [{"from": "intermediate 4", "to": "intermediate 7", "point": "saddle 9", "what": "Between the two ends of its descents, Si2–F9 breaks.", "unstable_mode_per_cm": "99i", "that_mode_mostly_changes": ["Si2–F9"], "free_energy_at_25_C_kJ_per_mol": {"ωB97M-V": -46.7, "PBE0-D3(BJ)": -40.3, "r²SCAN-D4": -46.7, "LC-ωPBE-D3(BJ)": -50.4, "ωB97M-V in C-PCM": -43.7}, "energy_without_thermal_terms_by_ωB97M-V_kJ_per_mol": -142.8, "centre": "Si2", "centre's_charge": 1.75, "centre's_neighbours": [{"atoms": "Si2–N8", "group": "NH₂(Si), which leaves", "length_ang": 1.964, "bond_order": 0.49, "charge": -0.93, "hydrogen_bonds_accepted": 0}, {"atoms": "Si2–N1", "group": "NH₃", "length_ang": 1.936, "bond_order": 0.49, "charge": -0.76, "hydrogen_bonds_accepted": 0, "angle_from_the_leaving_atom": 163}, {"atoms": "Si2–N3", "group": "NH₃", "length_ang": 1.907, "bond_order": 0.52, "charge": -0.76, "hydrogen_bonds_accepted": 0, "angle_from_the_leaving_atom": 86}, {"atoms": "Si2–N4", "group": "NH(Si)", "length_ang": 1.725, "bond_order": 0.76, "charge": -1.2, "hydrogen_bonds_accepted": 0, "angle_from_the_leaving_atom": 99}, {"atoms": "Si2–F9", "group": "F", "length_ang": 2.683, "bond_order": 0.09, "charge": -0.67, "hydrogen_bonds_accepted": 3, "angle_from_the_leaving_atom": 78}, {"atoms": "Si2–O11", "group": "OH", "length_ang": 1.656, "bond_order": 0.76, "charge": -0.91, "hydrogen_bonds_accepted": 0, "angle_from_the_leaving_atom": 91}]}], "net_reaction": {"about": "That bond's reaction with the neutral reagent, between separate molecules in the continuum with no explicit water, each at 1 mol/L but for water, which is pure. Against eight measured equilibria, ωB97M-V's net reactions are 28 kJ/mol (109%) too favourable for the four in which HF replaces a borate's OH, and 6 (47%) off on average for the rest. Against the NBS tables (Wagman et al., J. Phys. Chem. Ref. Data 11, Suppl. 2, 1982), ωB97M-V in SMD hydrates a lone HF 14 kJ/mol (43%) too weakly, and a water 4 kJ/mol (16%) too strongly, which by itself makes the side with HF too high.", "smiles": "F + N[Si]1(N)N[SiH2]N[SiH2]N1 >> N[SiH2]N[SiH2]N[Si](N)(N)F", "free_energy_at_25_C_kJ_per_mol": {"ωB97M-V": -69.5, "PBE0-D3(BJ)": -67.0, "r²SCAN-D4": -74.3, "LC-ωPBE-D3(BJ)": -65.8, "CCSD(T)": -63.2, "ωB97M-V in C-PCM": -68.6}, "energy_without_thermal_terms_by_ωB97M-V_kJ_per_mol": -107.5}, "other_saddles_or_held_points": {"about": "These are the structures' own B3LYP-D4 energies, with no thermal terms, above the reactants' complex. None is on the paths above.", "list": [{"between": ["intermediate 7", "an adduct"], "is_a_saddle": true, "energy_kJ_per_mol": -3.3, "changing_bonds_ang": ["N–H 1.37", "F–H 1.33", "O–H 1.16", "O–H 1.07"]}, {"between": ["intermediate 4", "intermediate 2"], "is_a_saddle": true, "energy_kJ_per_mol": 5.5, "changing_bonds_ang": ["N–H 1.60", "O–H 1.05", "O–H 1.10", "O–H 1.36"]}, {"between": ["an adduct", "an adduct"], "is_a_saddle": true, "energy_kJ_per_mol": 22.8, "changing_bonds_ang": ["F–H 1.39", "O–H 1.27", "O–H 1.05", "O–H 1.16"]}, {"between": ["the reactants' complex", "an adduct"], "is_a_saddle": true, "energy_kJ_per_mol": 29.3, "changing_bonds_ang": ["Si–O 2.47"]}, {"between": ["the reactants' complex", "intermediate 5"], "is_a_saddle": true, "energy_kJ_per_mol": 36.0, "changing_bonds_ang": ["Si–F 2.56"]}]}, "starts_in_the_search": 9691, "doubts": ["Some of these results are doubtful; see the notes after them."], "series": ["Si(NH₂)₂ in a ring of NH and SiH₂, in which what changes is the ring's size", "Si(NH₂)₂–NH in the ring Si(NH₂)₂NH(SiH₂NH)₂ with each etchant"], "structures_ang": {"the separate cluster": ["N -1.972 -1.270 1.023", "Si -0.538 -1.023 0.110", "N -0.107 -2.603 -0.409", "N 0.904 -0.410 0.858", "Si 1.445 1.198 1.162", "N 0.915 2.140 -0.181", "Si 0.084 1.504 -1.559", "N -0.930 0.209 -1.038", "H -2.522 -0.470 1.327", "H -2.019 -2.021 1.708", "H -0.824 -3.228 -0.771", "H 0.777 -2.756 -0.890", "H 1.495 -1.135 1.268", "H 0.911 1.803 2.416", "H 2.924 1.151 1.323", "H 0.984 3.156 -0.107", "H -0.739 2.572 -2.177", "H 1.061 1.038 -2.584", "H -1.848 0.144 -1.478"], "the reactants' complex": ["N 1.192 -0.582 0.207", "Si -0.456 0.025 0.657", "N -0.883 0.899 -0.855", "N -1.546 -1.228 0.919", "Si -2.220 -1.814 2.416", "N -1.670 -0.727 3.634", "Si -1.093 0.895 3.539", "N -0.332 1.054 1.977", "F 1.021 2.376 -1.808", "O 2.797 1.690 -0.048", "O -1.420 -1.219 -2.619", "O 1.277 -1.548 -2.429", "O 1.941 0.761 -3.625", "H 1.889 0.214 0.180", "H 1.241 -1.043 -0.739", "H -1.706 1.499 -0.717", "H -0.098 1.532 -1.249", "H -1.888 -1.701 0.078", "H -1.754 -3.183 2.743", "H -3.695 -1.862 2.256", "H -1.682 -1.114 4.581", "H -0.109 1.134 4.619", "H -2.172 1.908 3.661", "H 1.619 1.424 -2.951", "H -1.138 0.215 -1.615", "H 0.250 1.887 1.855", "H 2.169 2.080 -0.718", "H 2.760 2.280 0.720", "H -1.696 -1.013 -3.524", "H -0.469 -1.477 -2.687", "H 1.831 -2.293 -2.707", "H 1.612 -0.746 -2.919", "H 1.540 -1.262 0.895", "H 2.888 0.937 -3.728"], "saddle 1": ["N 1.170 -0.797 -0.381", "Si -0.513 -0.371 0.170", "N -1.535 -0.388 -1.338", "N -0.949 -1.760 1.060", "Si -2.022 -1.966 2.411", "N -2.123 -0.422 3.166", "Si -1.152 0.970 2.862", "N -0.740 0.957 1.170", "F 0.261 1.491 -1.256", "O 2.077 2.818 0.047", "O 2.859 0.555 1.328", "O -0.108 -1.627 -3.366", "O 0.978 0.849 -3.676", "H 1.351 -1.809 -0.394", "H 1.877 -0.364 0.283", "H -1.650 0.564 -1.708", "H -1.090 -0.948 -2.120", "H -0.547 -2.641 0.730", "H -1.445 -3.034 3.266", "H -3.386 -2.407 2.018", "H -2.878 -0.300 3.843", "H 0.088 0.980 3.679", "H -1.921 2.199 3.165", "H 1.943 0.917 -3.729", "H -2.466 -0.788 -1.165", "H -0.548 1.861 0.736", "H 2.712 3.193 -0.581", "H 1.390 2.357 -0.510", "H 2.698 1.441 0.908", "H 3.805 0.381 1.213", "H -0.615 -1.879 -4.152", "H 0.350 -0.780 -3.606", "H 1.393 -0.423 -1.310", "H 0.738 1.172 -2.764"], "intermediate 1": ["N -1.358 1.132 1.655", "Si -0.975 0.610 -0.214", "N -0.462 0.438 -2.076", "N -2.623 0.194 -0.514", "Si -3.467 -1.059 0.335", "N -2.287 -1.823 1.350", "Si -0.593 -2.092 1.112", "N 0.059 -0.686 0.307", "F -0.422 2.153 -0.347", "O 2.258 -1.613 -1.550", "O 2.925 2.383 0.122", "O 2.385 1.055 -2.182", "O 2.049 0.564 1.977", "H -0.512 1.448 2.140", "H -1.759 0.382 2.227", "H -0.996 1.070 -2.683", "H -0.610 -0.509 -2.437", "H -2.962 0.349 -1.464", "H -4.545 -0.574 1.234", "H -4.090 -1.945 -0.683", "H -2.662 -2.228 2.210", "H -0.267 -3.267 0.264", "H -0.005 -2.314 2.455", "H 2.671 1.737 0.829", "H 0.537 0.674 -2.224", "H 1.379 0.065 1.449", "H 3.016 -1.874 -1.006", "H 0.779 -0.974 -0.373", "H 3.864 2.569 0.270", "H 2.714 -0.095 2.228", "H 2.637 1.582 -1.377", "H 2.907 1.413 -2.915", "H -2.022 1.913 1.689", "H 2.437 -0.678 -1.806"], "saddle 2": ["N -0.937 0.056 1.023", "Si 0.232 0.018 -0.513", "N 1.888 -0.143 -1.544", "N -0.121 -1.678 -0.756", "Si -0.336 -2.515 -2.247", "N -0.820 -1.302 -3.376", "Si -1.569 0.212 -2.985", "N -0.710 0.899 -1.656", "F 1.085 1.207 0.301", "O 0.973 2.267 2.940", "O 2.049 -1.261 1.298", "O 0.826 -0.389 3.619", "O -1.651 2.740 2.101", "H -1.813 -0.436 0.827", "H -0.530 -0.382 1.858", "H 2.303 0.774 -1.738", "H 2.584 -0.683 -1.020", "H -0.445 -2.198 0.059", "H -1.325 -3.597 -1.999", "H 0.890 -3.157 -2.798", "H -0.642 -1.480 -4.365", "H -3.008 0.024 -2.648", "H -1.503 1.098 -4.174", "H -1.772 3.529 1.550", "H 1.766 -0.602 -2.452", "H -0.762 1.911 -1.537", "H 0.038 2.521 2.775", "H 1.284 2.019 2.051", "H 1.696 -1.024 2.187", "H 1.823 -2.196 1.185", "H 1.200 -0.594 4.488", "H 0.893 0.593 3.519", "H -1.188 1.018 1.304", "H -2.397 2.752 2.722"], "intermediate 2": ["N 1.433 -0.489 2.623", "Si 0.796 0.435 0.994", "N 2.733 0.806 0.656", "N -0.923 0.169 1.401", "Si -2.216 -0.413 0.446", "N -1.700 -1.899 -0.325", "Si -0.048 -2.404 -0.047", "N 0.943 -1.013 -0.036", "F 0.849 1.879 1.914", "O 0.169 0.726 -2.935", "O 0.502 1.565 -0.486", "O -1.701 -1.235 -3.079", "O -1.305 3.492 -0.236", "H 2.126 -1.218 2.428", "H 0.645 -0.956 3.081", "H 3.339 -0.011 0.778", "H 2.883 1.137 -0.301", "H -1.230 0.678 2.230", "H -2.645 0.533 -0.624", "H -3.405 -0.661 1.303", "H -2.399 -2.647 -0.325", "H 0.021 -3.176 1.227", "H 0.390 -3.309 -1.140", "H -1.237 3.976 0.603", "H 3.090 1.541 1.273", "H 1.682 -1.024 -0.736", "H -0.486 -0.016 -3.030", "H 1.001 0.380 -3.293", "H -0.173 2.293 -0.356", "H 0.363 1.168 -1.404", "H -1.729 -1.525 -2.128", "H -1.421 -2.019 -3.575", "H 1.842 0.143 3.318", "H -2.190 3.095 -0.219"], "saddle 3": ["N 1.309 -0.224 2.953", "Si 0.569 0.878 1.435", "N 2.515 1.385 1.174", "N -1.109 0.381 1.881", "Si -2.410 -0.077 0.880", "N -1.812 -1.326 -0.204", "Si -0.157 -1.848 0.094", "N 0.826 -0.471 0.276", "F 0.560 2.164 2.594", "O -0.132 1.719 -2.303", "O 0.183 2.044 0.153", "O -1.598 -0.166 -2.680", "O -0.358 -2.113 -4.072", "H 1.733 0.336 3.699", "H 2.009 -0.900 2.638", "H 3.175 0.606 1.257", "H 2.647 1.781 0.240", "H -1.388 0.648 2.824", "H -2.973 1.011 0.029", "H -3.531 -0.595 1.710", "H -2.482 -2.073 -0.407", "H -0.127 -2.742 1.284", "H 0.297 -2.645 -1.077", "H 0.151 -2.604 -3.406", "H 2.811 2.104 1.839", "H 1.478 -0.306 -0.488", "H -0.833 0.784 -2.502", "H 0.741 1.536 -2.687", "H -0.105 2.908 0.478", "H 0.008 1.840 -1.267", "H -1.720 -0.602 -1.773", "H -1.138 -0.849 -3.242", "H 0.557 -0.767 3.384", "H 0.304 -1.814 -4.716"], "intermediate 3": ["N 1.091 -0.747 2.715", "Si 0.506 0.487 1.227", "N 2.477 0.811 1.062", "N -1.228 0.083 1.601", "Si -2.500 -0.199 0.532", "N -2.036 -1.687 -0.466", "Si -0.298 -2.214 -0.118", "N 0.670 -0.843 0.006", "F 0.543 1.706 2.442", "O -0.705 1.403 -2.564", "O 0.216 1.702 -0.021", "O -1.978 -0.910 -3.167", "O 2.378 2.550 -1.496", "H 1.548 -0.246 3.481", "H 1.740 -1.474 2.401", "H 3.038 -0.045 1.069", "H 2.706 1.300 0.188", "H -1.509 0.197 2.574", "H -2.755 0.811 -0.515", "H -3.746 -0.554 1.241", "H -2.694 -2.461 -0.297", "H -0.446 -3.010 1.117", "H 0.080 -3.064 -1.265", "H 1.536 2.294 -1.048", "H 2.824 1.403 1.822", "H 1.299 -0.676 -0.778", "H -1.465 -0.075 -3.006", "H 0.081 1.610 -3.092", "H -0.150 2.519 0.347", "H -0.398 1.458 -1.621", "H -2.108 -1.467 -1.494", "H -1.382 -1.482 -3.675", "H 0.291 -1.235 3.126", "H 2.375 2.053 -2.328"], "saddle 4": ["N 0.199 0.686 -1.820", "Si -0.839 0.701 -0.090", "N -0.429 2.684 -0.185", "N -1.777 0.958 1.422", "Si -1.544 0.164 2.915", "N -1.441 -1.518 2.512", "Si -1.930 -2.030 0.943", "N -1.086 -1.133 -0.302", "F -2.187 1.074 -1.087", "O 1.058 -2.490 -0.828", "O 2.684 -0.865 -0.105", "O 0.689 0.478 0.757", "O 3.734 0.471 -2.187", "H 1.189 0.914 -1.690", "H -0.178 1.350 -2.501", "H -0.606 3.107 0.730", "H -1.036 3.169 -0.852", "H -2.653 1.468 1.318", "H -0.313 0.538 3.666", "H -2.697 0.494 3.800", "H -1.021 -2.196 3.146", "H -1.618 -3.478 0.819", "H -3.397 -1.874 0.738", "H 3.322 0.235 -3.033", "H 0.537 2.918 -0.434", "H -1.589 -1.281 -1.184", "H 1.072 -2.639 -1.786", "H 0.158 -1.920 -0.610", "H 1.970 -1.707 -0.519", "H 3.079 -0.376 -0.879", "H 1.971 -0.247 0.288", "H 0.886 1.144 1.430", "H 0.180 -0.230 -2.275", "H 3.615 1.431 -2.116"], "intermediate 4": ["N -1.806 0.828 0.153", "Si 0.153 0.923 0.443", "N -0.321 1.109 2.349", "N 1.907 1.074 0.764", "Si 3.166 -0.006 0.353", "N 2.987 -0.233 -1.361", "Si 1.968 0.834 -2.221", "N 0.304 0.817 -1.515", "F -0.029 2.613 0.303", "O -1.327 -1.413 -2.562", "O 0.140 -0.811 0.538", "O -3.216 -1.103 1.951", "O -1.838 -2.493 -0.037", "H -2.062 0.367 -0.725", "H -2.224 1.761 0.120", "H 0.529 1.175 2.916", "H -0.854 0.312 2.714", "H 2.207 1.990 1.096", "H 4.463 0.616 0.729", "H 3.101 -1.341 1.006", "H 3.392 -1.032 -1.849", "H 1.853 0.386 -3.626", "H 2.369 2.254 -2.161", "H -1.564 -3.416 0.073", "H -0.871 1.951 2.547", "H -0.213 1.615 -1.906", "H -2.135 -1.045 -2.952", "H -0.206 -0.020 -1.861", "H -1.045 -1.940 0.209", "H 0.684 -1.183 1.247", "H -2.776 -1.269 2.798", "H -2.808 -1.745 1.326", "H -2.302 0.294 0.885", "H -1.626 -1.871 -1.744"], "saddle 5": ["N 0.272 0.249 1.274", "Si 0.222 0.744 -0.600", "N 0.644 1.243 -2.425", "N -0.076 -0.911 -1.085", "Si 0.096 -2.445 -0.323", "N 1.748 -2.555 0.174", "Si 3.028 -1.731 -0.638", "N 2.781 -0.013 -0.460", "F 1.122 2.077 -0.161", "O -3.398 -0.121 -0.013", "O -1.758 2.883 1.752", "O -1.273 1.494 -0.563", "O -3.041 0.601 2.616", "H 1.017 -0.408 1.529", "H -0.613 -0.170 1.582", "H 0.690 2.261 -2.532", "H -0.058 0.910 -3.095", "H -0.430 -0.998 -2.038", "H -0.745 -2.628 0.889", "H -0.313 -3.460 -1.327", "H 2.006 -3.247 0.878", "H 4.300 -2.223 -0.052", "H 3.033 -1.960 -2.104", "H -2.570 1.446 2.409", "H 1.545 0.873 -2.745", "H 3.033 0.384 0.448", "H -3.206 -1.059 -0.161", "H 3.235 0.564 -1.171", "H -2.356 3.633 1.615", "H -3.303 0.012 0.963", "H -2.045 0.879 -0.484", "H -1.585 2.516 0.850", "H 0.410 1.081 1.857", "H -2.413 0.082 3.140"], "the products' complex": ["N 2.744 -0.219 -0.745", "Si 1.097 -0.792 0.157", "N 0.529 1.058 0.059", "N -0.673 -1.242 0.873", "Si -2.040 -1.532 -0.278", "N -2.384 -0.140 -1.205", "Si -1.820 0.372 -2.767", "N -0.470 1.457 -2.743", "F 0.455 -1.019 -1.418", "O -1.450 1.221 2.334", "O 1.732 -0.420 1.719", "O 0.993 1.466 3.512", "O 1.629 -2.422 0.260", "H 3.250 -1.035 -1.100", "H 3.385 0.270 -0.112", "H 1.290 1.705 0.283", "H -0.222 1.278 0.731", "H -0.527 -2.082 1.444", "H -3.199 -1.836 0.589", "H -1.668 -2.698 -1.097", "H -3.071 0.487 -0.781", "H -2.953 1.105 -3.380", "H -1.475 -0.844 -3.534", "H -0.978 -0.519 1.545", "H 0.175 1.312 -0.885", "H 0.427 1.125 -3.097", "H -2.047 1.980 2.405", "H 1.089 1.095 4.401", "H 2.140 -1.183 2.152", "H -0.663 1.431 2.894", "H 2.587 0.397 -1.550", "H 1.315 0.757 2.895", "H -0.625 2.420 -3.042", "H 1.428 -2.955 -0.521"], "saddle 6": ["N -0.047 1.320 -2.085", "Si -0.874 0.390 -0.500", "N -0.782 1.967 0.323", "N -2.144 -0.210 -1.514", "Si -2.649 -1.868 -1.505", "N -1.198 -2.804 -1.347", "Si 0.388 -2.112 -1.435", "N 0.522 -0.689 -0.417", "F -1.579 -0.283 0.936", "O 1.544 2.342 1.269", "O 1.498 1.154 3.590", "O -0.291 -0.875 3.272", "O 2.878 0.833 -0.436", "H -0.664 2.017 -2.518", "H 0.198 0.659 -2.828", "H -0.939 2.795 -0.257", "H -1.411 2.037 1.126", "H -2.331 0.277 -2.389", "H -3.368 -2.092 -2.786", "H -3.574 -2.225 -0.400", "H -1.271 -3.773 -1.036", "H 1.374 -3.125 -1.002", "H 0.687 -1.652 -2.814", "H 2.118 0.193 -0.522", "H 0.489 2.175 0.849", "H 0.679 -0.987 0.551", "H 2.162 1.820 0.667", "H 1.570 1.888 2.177", "H 0.887 0.376 3.495", "H 2.353 0.781 3.855", "H -0.773 -0.708 2.435", "H 0.116 -1.748 3.157", "H 0.820 1.811 -1.844", "H 3.611 0.318 -0.066"], "intermediate 5": ["N 0.601 -2.094 -0.384", "Si 0.670 -0.155 -0.600", "N 2.400 -0.203 -0.457", "N -0.213 -0.189 -2.115", "Si -1.313 1.065 -2.461", "N -2.302 1.395 -0.924", "Si -1.526 1.339 0.763", "N -0.391 0.070 0.781", "F 0.718 1.609 -0.734", "O 1.441 -2.423 2.402", "O 2.819 0.016 2.298", "O -4.030 -0.824 -0.859", "O 2.051 2.726 1.586", "H -0.355 -2.455 -0.459", "H 1.159 -2.606 -1.075", "H 2.908 0.606 -0.809", "H 2.901 -1.053 -0.709", "H -0.435 -1.091 -2.534", "H -0.761 2.376 -2.832", "H -2.318 0.610 -3.442", "H -2.809 2.287 -1.031", "H -2.653 1.030 1.665", "H -1.035 2.708 0.977", "H -0.659 -0.739 1.341", "H 1.593 2.464 0.767", "H 0.950 -2.368 0.556", "H 2.035 -3.145 2.656", "H 1.979 -1.603 2.495", "H 3.763 -0.047 2.509", "H 2.762 -0.075 1.304", "H -4.610 -0.913 -1.632", "H -3.048 0.653 -0.911", "H -4.632 -0.845 -0.098", "H 2.341 1.872 1.967"], "saddle 7": ["N 0.172 1.326 -1.805", "Si -0.836 0.353 -0.416", "N -0.881 1.813 0.521", "N -2.024 -0.185 -1.556", "Si -2.612 -1.809 -1.515", "N -1.290 -2.860 -1.102", "Si 0.120 -2.538 -0.168", "N 0.540 -0.808 -0.226", "F -1.629 -0.529 0.872", "O 1.699 2.262 1.642", "O 1.678 -0.305 1.991", "O -0.529 -0.639 3.409", "O 2.822 2.369 -0.900", "H -0.359 2.116 -2.187", "H 0.395 0.725 -2.605", "H -0.914 2.708 0.035", "H -1.534 1.831 1.303", "H -2.006 0.227 -2.488", "H -3.117 -2.169 -2.864", "H -3.737 -1.968 -0.558", "H -1.426 -3.847 -1.333", "H -0.024 -2.905 1.260", "H 1.275 -3.282 -0.724", "H 3.561 1.765 -1.075", "H 0.764 2.182 1.315", "H 1.285 -0.666 -0.914", "H 2.212 2.378 0.811", "H 1.807 0.705 1.952", "H 0.939 -0.459 2.655", "H 1.183 -0.544 0.977", "H -1.075 -0.681 2.596", "H -0.637 -1.503 3.836", "H 1.072 1.714 -1.472", "H 3.106 3.222 -1.266"], "intermediate 6": ["N -1.208 -1.255 2.393", "Si 0.325 -0.598 1.384", "N -0.305 1.010 1.471", "N -0.018 -1.682 0.081", "Si 0.378 -1.794 -1.601", "N 2.081 -1.525 -1.705", "Si 3.014 -1.105 -0.335", "N 1.975 0.072 0.556", "F 1.272 -1.187 2.596", "O -2.124 1.259 -0.684", "O 1.557 2.067 -1.472", "O -3.618 -0.566 0.882", "O -0.730 3.608 -1.280", "H -2.109 -1.069 1.908", "H -1.159 -2.265 2.560", "H 0.304 1.811 1.318", "H -1.431 1.139 0.021", "H -0.748 -2.361 0.303", "H -0.043 -3.142 -2.053", "H -0.329 -0.792 -2.444", "H 2.500 -1.382 -2.626", "H 3.284 -2.202 0.614", "H 4.265 -0.438 -0.745", "H 1.761 0.842 -0.118", "H -3.945 -1.293 0.330", "H -1.820 0.715 -1.428", "H -1.005 4.030 -2.108", "H -3.213 0.069 0.250", "H 1.474 1.578 -2.305", "H -1.002 1.246 2.176", "H 0.754 2.641 -1.436", "H -1.270 -0.823 3.321", "H 2.504 0.522 1.314", "H -1.368 2.871 -1.140"], "saddle 8": ["N -2.019 -0.194 -0.940", "Si -0.528 -0.867 -1.415", "N -0.219 0.188 -2.898", "N 0.906 -0.609 -0.558", "Si 1.757 -1.498 0.663", "N 0.875 -1.397 2.158", "Si -0.795 -1.854 2.247", "N -1.135 -2.528 0.671", "F -0.574 -2.313 -2.120", "O 0.337 2.696 -1.771", "O 2.474 2.390 -0.003", "O -1.365 2.246 0.426", "O 0.804 1.651 2.074", "H -2.599 -0.654 -0.244", "H -1.685 1.404 0.019", "H 0.590 -0.140 -3.440", "H -1.009 0.237 -3.553", "H 1.271 0.342 -0.671", "H 3.084 -0.877 0.855", "H 1.907 -2.898 0.204", "H 1.422 -1.500 3.016", "H -0.989 -2.772 3.398", "H -1.719 -0.705 2.394", "H -0.022 1.844 1.573", "H -0.001 1.175 -2.591", "H -2.124 -2.685 0.465", "H -0.340 2.721 -1.061", "H -0.652 -3.404 0.455", "H 1.962 2.085 0.787", "H 1.179 2.602 -1.267", "H -2.158 2.714 0.729", "H 3.180 1.738 -0.121", "H -2.615 0.184 -1.679", "H 0.800 0.680 2.198"], "intermediate 7": ["N -0.064 -2.340 1.978", "Si -0.163 -0.565 1.137", "N -0.146 1.209 0.292", "N -1.881 -0.544 1.294", "Si -3.037 -0.145 0.065", "N -2.263 -0.626 -1.415", "Si -1.051 -1.823 -1.542", "N 0.357 -1.303 -0.474", "F 1.788 0.336 -1.876", "O 0.970 -0.110 2.219", "O 2.536 2.027 2.065", "O 3.420 1.797 -0.487", "O -0.202 1.838 -2.691", "H -0.339 -2.278 2.965", "H 0.972 -0.618 -1.043", "H 0.810 1.548 0.143", "H -0.597 1.310 -0.630", "H -2.270 -1.103 2.054", "H -4.279 -0.883 0.387", "H -3.341 1.300 -0.058", "H -2.482 -0.102 -2.264", "H -0.533 -1.922 -2.915", "H -1.436 -3.127 -0.969", "H 0.583 1.263 -2.493", "H -0.593 1.891 0.915", "H 3.511 2.638 -0.959", "H -0.729 1.333 -3.327", "H 0.972 -2.115 -0.327", "H 1.484 0.744 2.162", "H 2.102 2.888 2.166", "H 0.891 -2.716 1.984", "H 2.801 1.246 -1.046", "H -0.666 -3.057 1.559", "H 2.875 2.011 1.130"], "saddle 9": ["N -2.091 -1.158 0.711", "Si -0.475 -0.534 -0.153", "N 0.402 -1.078 1.451", "N -0.217 -1.908 -1.163", "Si 0.173 -1.984 -2.842", "N 1.579 -0.979 -2.975", "Si 2.395 -0.413 -1.587", "N 1.168 0.462 -0.565", "F -0.527 1.412 1.693", "O -2.851 0.860 2.698", "O -1.389 0.576 -0.975", "O 2.058 1.841 1.909", "O -0.973 3.163 -0.180", "H -2.044 -2.100 1.117", "H 0.878 1.296 -1.091", "H 0.065 -1.975 1.817", "H 0.233 -0.361 2.171", "H -0.417 -2.815 -0.736", "H -0.867 -1.459 -3.761", "H 0.410 -3.411 -3.169", "H 1.855 -0.599 -3.882", "H 2.917 -1.461 -0.689", "H 3.439 0.560 -1.960", "H -0.756 2.643 0.638", "H 1.420 -1.179 1.365", "H 2.291 2.756 1.697", "H -1.948 1.175 2.432", "H 1.617 0.863 0.283", "H -1.247 1.542 -0.844", "H -2.769 0.595 3.626", "H -2.834 -1.186 0.006", "H 1.071 1.828 1.963", "H -2.433 -0.524 1.461", "H -0.133 3.552 -0.465"]}, "notes_on_the_results": {"doubts": ["Another path's highest level is nearly as low, and its barrier differs by over 10 kJ/mol. Which of the two is taken is uncertain."]}, "run_times": ["search by a learned potential (OrbMol-v2) plus a model of solvation (34 atoms): 1,272 s on 32 vCPUs (AMD EPYC).", "convergence of saddles, with the descents to their ends, by B3LYP-D4 in C-PCM water, in PySCF, 14 runs (34 atoms): 396 to 1,252 s each on 16 vCPUs (AMD EPYC, Intel Xeon).", "relaxation of the lowest candidates by B3LYP-D4 in C-PCM water, in PySCF, 11 runs (34 atoms): 128 to 775 s each on 16 vCPUs (AMD EPYC, Intel Xeon).", "vibrations by B3LYP-D4 in C-PCM water, in PySCF, 19 runs (34 atoms): 818 to 1,631 s each on 32 vCPUs (AMD EPYC, Intel Xeon).", "def2-TZVPD single points in PySCF, in four functionals in SMD water, and in ωB97M-V also in C-PCM and a vacuum, 24 runs (34 atoms): 648 to 1,147 s each on 8 vCPUs (AMD EPYC, Intel Xeon).", "search by a learned potential (OrbMol-v2) plus a model of solvation, 4 runs (15 to 21 atoms): 225 to 392 s each on 16 vCPUs (AMD EPYC, Intel Xeon).", "relaxation of the lowest candidates by B3LYP-D4 in C-PCM water, in PySCF, 2 runs (19 to 21 atoms): 188 to 500 s each on 8 vCPUs (AMD EPYC).", "vibrations by B3LYP-D4 in C-PCM water, in PySCF, 2 runs (19 to 21 atoms): 289 to 396 s each on 16 vCPUs (AMD EPYC).", "relaxation of the lowest candidates by B3LYP-D4 in C-PCM water, in PySCF, 6 runs (2 to 15 atoms): 12 to 165 s each on 4 vCPUs (AMD EPYC, Intel Xeon).", "vibrations by B3LYP-D4 in C-PCM water, in PySCF, 2 runs (2 to 15 atoms): 7 to 311 s each on 4 vCPUs (AMD EPYC).", "search by a learned potential (OrbMol-v2) plus a model of solvation (2 atoms): 11 s on 4 vCPUs (AMD EPYC).", "def2-TZVPD single points in PySCF, in four functionals in SMD water, and in ωB97M-V also in C-PCM and a vacuum, 4 runs (2 to 21 atoms): 11 to 404 s each on 4 vCPUs (AMD EPYC, Intel Xeon)."]}